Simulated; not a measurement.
{"material": "amorphous Ge₄₉Sb₂₁Te₃₀", "family": "selector and phase-change alloys", "design": {"base": "Ge", "second": "Te", "second_percent": 30, "third": "Sb", "third_percent": 21, "fourth": null, "fourth_percent": 0}, "nominal_atomic_percent": {"Ge": 49.0, "Sb": 21.0, "Te": 30.0}, "method": "A learned potential (a NEP) cooled 6 melts of about 100 atoms (starting temperature 1200 K) at 0.7 K/ps, under 0.3 GPa, and another, PET-MAD, annealed them. r²SCAN+rVV10 then relaxed each glass's atoms and volume at 0 K. The melts were cooled under a load, which was chosen to bring six trial glasses near their measured densities. So fast a quench leaves more disorder than a real glass has, and the composition may really crystallise or unmix. The cells were relaxed in r²SCAN+rVV10 at one k-point, without spin, first by VASP and then more tightly by our DFT code, which moved a cell's atoms by up to 0.63 Å. The density, the neighbours, the spectrum and HSE06's levels are our DFT code's, of the cells as it left them. The moduli, the formation energy and any dielectric constant are VASP's, of the cells as VASP had left them. A cell counts as relaxed if no force is over 0.15 eV/Å. A learned potential proposes how the ions follow a strain or a field, and directions in which it slides are pinned. That can leave one cell's modulus a fifth too high. The moduli are Voigt's averages, an upper bound. Neighbours are counted within 0.4 Å of the sum of their covalent radii but not across four-membered rings, and their means are over the atoms. The mean bond length averages each kind of bond's median. The formation energy is from the elements' crystals and molecules, whose runs had their own cutoff and k-meshes, with no correction. The electrons' responses are plain r²SCAN's. The spectrum is our DFT code's, of independent electrons on a 2×2×2 mesh, with the empty bands raised by HSE06's shift. Tauc's line is fitted where α is 100,000 to 400,000 per cm. The index is at 1550 nm, from that spectrum alone. The index leaves out the defects' absorption, below the Tauc gap or under 0.25 eV in r²SCAN. A nearly gapless cell's index can be a fifth from the others'. The gap between a cell's HSE06 levels is left out where its gap at Γ in r²SCAN+rVV10 is under 0.25 eV, as such a cell may have a lower state with spin. In plain r²SCAN the mean gap of the cells whose HSE06 gaps are given is 0.40 eV at Γ, but 0.20 eV on the spectrum's mesh, so a gap at Γ can overstate a cell's band gap.", "check_against_measurements": {"summary": "Against measurements on chalcogenide films and glasses, this method's mean error, and its root-mean-square error in a change, were: density 3% low and 4% (32 cases, and 1 with no value); Young's modulus 14% low and 20% (32 cases); index 7% high and 11% (18 cases); dielectric constant κ 4% high and 24% (8 cases, and 2 with no value); Tauc gap 22% low and 29% (27 cases). Over amorphous materials of all sorts, they were 1% high and 2% for 50 bond lengths, and 1% high and 13% for 53 coordination numbers. Between like materials the Tauc gap did no better than predicting no change. There were too few cases to judge dielectric constant κ. No formation energy or thermal conductivity was compared. The check didn't have our DFT code's relaxation, spectra and levels, so the errors with those are untested.", "properties": {"density": {"bar": "met", "least_change_taken_as_resolved": "10%"}, "Young's modulus": {"bar": "missed, with an error in a change of 20%, against a bar of 13% and 44% for predicting no change", "least_change_taken_as_resolved": "22%"}, "refractive index": {"bar": "missed, with an error in a change of 11%, against a bar of 3.5% and 22% for predicting no change", "least_change_taken_as_resolved": "13%"}, "mean bond length": {"bar": "missed, with an error in a change of 2.7% among films, against a bar of 2% and 22% for predicting no change", "least_change_taken_as_resolved": "4%"}, "mean coordination number": {"bar": "missed, with an error in a change of 13% (15% among films), against a bar of 10% and 69% for predicting no change", "least_change_taken_as_resolved": "17%"}}, "failed": {"Tauc gap, between like materials": "an error in a change of 29%, against a bar of 9% and 24% for predicting no change"}}, "density_g_per_cm3": {"mean": 5.655, "standard_error": 0.019, "cells": 6}, "youngs_modulus_gpa": null, "refractive_index": {"mean": 5.114, "standard_error": 0.06, "cells": 6}, "tauc_gap_ev": {"mean": 0.363, "standard_error": 0.05, "cells": 6}, "mean_coordination": {"mean": 3.21, "standard_error": 0.005, "cells": 6}, "mean_bond_length_angstrom": {"mean": 2.645, "standard_error": 0.003, "cells": 6}, "formation_energy_ev_per_atom": {"mean": 0.101, "standard_error": 0.004, "cells": 6}, "reuss_lower_bound_on_youngs_modulus_gpa": null, "neighbours": {"Ge": {"Ge": {"number": 2.109, "median_distance_angstrom": 2.484}, "Sb": {"number": 0.718, "median_distance_angstrom": 2.702}, "Te": {"number": 1.031, "median_distance_angstrom": 2.663}}, "Sb": {"Ge": {"number": 1.675, "median_distance_angstrom": 2.702}, "Sb": {"number": 0.683, "median_distance_angstrom": 2.91}, "Te": {"number": 0.746, "median_distance_angstrom": 2.864}}, "Te": {"Ge": {"number": 1.683, "median_distance_angstrom": 2.663}, "Sb": {"number": 0.522, "median_distance_angstrom": 2.864}, "Te": {"number": 0.022, "median_distance_angstrom": 2.956}}}, "spectrum": {"note": "Near and below the gap it includes the defect states that so fast a quench leaves. There one cell's transition can dominate, and so coarse a mesh can exaggerate it. Points that those lowest transitions dominate are left out.", "photon_energy_ev": [0.9, 1.4, 1.9, 2.4, 2.9, 3.4], "epsilon_2": [11.634, 15.211, 18.024, 19.455, 19.646, 18.385]}, "each_cells_hse06_gap_between_levels_at_gamma_ev": [0.559, null, 0.396, 0.724, 0.725, 0.533], "hse06_shift_of_the_spectrum_ev": 0.23, "each_cells_refractive_index": [5.216, 4.902, 5.085, 5.014, 5.209, 5.291], "notes_on_the_results": {"why_null": "Values of youngs_modulus_gpa and reuss_lower_bound_on_youngs_modulus_gpa that aren't known to be sound are left out.", "remarks": ["Cell 1 gave no response to a field. As VASP had left it, its gap in r²SCAN is under 0.25 eV, which is too narrow for a finite field.", "Cell 2 gave no response to a field. As VASP had left it, its gap in r²SCAN is under 0.25 eV, which is too narrow for a finite field.", "Cell 3 gave no response to a field. As VASP had left it, its gap in r²SCAN is under 0.25 eV, which is too narrow for a finite field.", "Cell 4 gave no response to a field. As VASP had left it, its gap in r²SCAN is under 0.25 eV, which is too narrow for a finite field.", "HSE06's highest filled and lowest empty levels at Γ may be a defect's.", "HSE06's shift is how much further apart it puts the six levels on each side of the gap, on average, than r²SCAN does.", "Tauc's line is fitted to the cells' mean r²SCAN spectrum of independent electrons, raised by HSE06's shift, where α is 100,000 to 400,000 cm⁻¹.", "The cells that have a spectrum have a mean density of 5.655 g/cm³.", "These cells' mean spectrum absorbs at the index's wavelength (α is about 90,000 cm⁻¹), so that figure is the real part."]}, "run_times": ["melt and quench on a learned NEP in LAMMPS, and an anneal on PET-MAD-S 1.6, 6 runs (96 to 104 atoms): 776 to 1,447 s each on 4 vCPUs (AMD EPYC, Intel Xeon).", "r²SCAN+rVV10 relaxation in our DFT code, 6 runs (96 to 104 atoms): 54 to 113 s each on 8 vCPUs (AMD EPYC).", "r²SCAN optical spectrum and HSE06 levels in our DFT code, 6 runs (96 to 104 atoms): 118 to 182 s each on 16 vCPUs (AMD EPYC)."]}